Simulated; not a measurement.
{"film": "amorphous In–Ga oxide (In:Ga = 1:1)", "defect": "one added H", "series": "Added H atoms in amorphous In–Ga oxide (In:Ga = 1:1), from site to site", "method": "Plane-wave PAW DFT in our DFT code, at the one k-point (¼, ¼, ¼) and at the film's own fixed lattice. r²SCAN found the structures, with the middle of a smooth cutoff at 330 eV in the searches and then at 540 eV. HSE06, DD-PBE0 and HISS are single points at those structures, at 510 eV. DD-PBE0 has 1/ε∞ = 0.275 of exact exchange, by the film's calculated ε∞, and HISS is a double range-separated hybrid. An even number of electrons was relaxed without spin, and then tested for a lower magnetic state in r²SCAN, but in the hybrids only at saddles with a narrow gap. \"HSE06, relaxed\" is no single point, but has each structure converged again in HSE06. At each charge DFT relaxed starting structures about the site, and for a full shell that stayed there a learned potential proposed more. The lowest form at the site was taken, which needn't be the lowest in the cell. Where hops were searched, it then settled, step by step, into any lower minimum that it reaches with its electrons kept, either over less than 0.2 eV or, if that minimum is no hop away, by a way no higher than its lowest hop. Values are for the settled form unless they say otherwise. H was searched throughout one sphere, of radius 3.5 Å about an O, so its forms lie at different places. At +1 it's a hydroxyl. At −1 it was searched as H⁻ on metal, and separately as a hydroxyl beside two electrons that metals trap within 4.2 Å of the H, and a level takes the lower of those in each method unless it says otherwise. That second search mostly began by drawing two metals together as the O between them made way. It had no learned potential, hops or settling, so how fast its form arises is unknown, and charge 0 wasn't started from it. A hop moves an O or H by over 1.5 Å to another site, or changes what an H is bonded to. It keeps any trapped electrons at every minimum and saddle on its way, and in r²SCAN has a barrier back of at least 0.15 eV. Its barrier is r²SCAN's highest saddle over the start, with no zero-point energy or correction for images. Where it has several, those within 0.1 eV of that one were tested too, and some lower ones, as where its prefactor is large. Its rate adds the waiting time over any of them that lengthens the wait by a quarter or more in some method. An untested one may still be the slowest. A rate is along that one way, and counts no time in any minimum but the start. A hop's end may fall further. A single hop may be undone, so these aren't the activation energies of diffusion. Climbing-image nudged elastic bands (NEBs) ran towards the likeliest neighbouring minima. A saddle was sought at each hump, and any that converged was relaxed down both sides, until saddles, or NEBs with no hump, joined the two ends, or a few rounds had run. The lowest hops found are given, with each sort of end in turn. Rates are from harmonic transition-state theory with quantum modes and no thermal expansion, times Skodje and Truhlar's tunnelling factor for a parabolic barrier. A prefactor is one saddle's rate divided by exp(−barrier/kT), so it includes the zero-point energy, which the barrier leaves out. Every method's rate has r²SCAN's prefactor, in which any other mode within 15 cm⁻¹ of zero counts as 15. The modes are the whole cell's, at the lower cutoff. Structures and charges are r²SCAN's. In, Ga and Zn count as bonded to O within 2.65, 2.35 and 2.5 Å, and to H within 2.45, 2.2 and 2.25. A bond to O is broken or made if it passes that by 0.15 Å on both sides. Coordinates are in Å from the O, the vacant site, the H or the middle of two H.", "film's_making": "The film is modelled by 8 cubic, periodic and stoichiometric cells of 180 atoms, with no surface and no hydrogen of their own. A learned potential cooled each from a melt, at 10 K/ps from 1,900 to 700 K, at no pressure. r²SCAN relaxed the cells to zero pressure, though a cube keeps a shear stress of about 1 GPa, and aged them: it put a vacancy (neutral, and +2) or a proton at each O, or a hydride beside each metal atom, relaxed, undid that and relaxed again, and kept any form that was over 0.04 eV lower with no O–O or metal–metal bond. A wider search can still find lower ones. A sputtered or ALD film isn't made so, and its structure may differ.", "known_errors": "At 34 sites r²SCAN's search was repeated with twice the effort and another seed. Of their 50 lowest barriers, 37 stayed within 0.05 eV. The rest moved by a median of 24%, and three several-fold, mostly as the defect began in another form. At the full cutoff and with opposite finite differences, 12 hops' r²SCAN prefactors moved by 0.08 of a decade (root mean square; 20%), but the harmonic approximation itself wasn't tested. Converged again in cells eight times as large, in r²SCAN at the lower cutoff, 61 barriers moved by 0.10 eV (root mean square; 12% of their mean), and most where the defect rearranges the film widely. Nine more had saddles whose filled level lay over r²SCAN's conduction edge or within 0.3 eV of it, and at least four of those ionised. Even with their electrons kept at the defect, the nine fell by 25% on average (17% in HSE06 at those structures), and two by over 75%. At the same structures, 31 r²SCAN barriers differed in VASP by 0.05 eV (root mean square; 6%). Against the RPA at the same structures, 36 barriers of defects with H were on average 12% lower in r²SCAN, and 7 to 8% in HSE06 and DD-PBE0, while HISS's scattered by 12%. For 24 of bare vacancies, the root mean square difference was 5% in HSE06 and DD-PBE0, 10% in r²SCAN and 14% in HISS. ", "lab_check": "We found no measurement of single hops in a film, or of H⁻'s, so only H⁺'s long-range diffusion was tested. For H⁺ in crystalline In₂O₃, HSE06's diffusivity at 450 °C was 6 times the measured one, within our bar of 30 times, but its activation energy was 44% (0.21 eV) too high, which misses our bar of 25%. In amorphous InGaZnO₄, HSE06's diffusivity (a geometric mean of eight cells) was off from four measured ones by a factor of 12 (from the logarithms' root mean square), within the bar of 30, being about 12 times too low at 100 °C and 19 times too high at 400. Its activation energy was 54% (0.44 eV) over the slope through those four, which misses the bar of 25%, and the other methods' were 46 to 68% over. The search was widened after the first comparison, in which HSE06 had a factor of 14 and 61%. The four are from one study, by way of a later paper's figure, of films rich in H whose ratio we took to be 1:1:1, and don't lie on one line: deuterium's slope up to 200 °C is 0.89 eV, and H's from 300 °C is 1.29. In crystalline ZnO, where we set no bar as measured slopes disagree, HSE06's diffusivity at 300 °C was about 85 times two measured ones, which traps may lower. Models of films' anneals and transistors' drift that were built on like calculations have missed their tests against measurements.", "cell": {"atoms": "In36 Ga36 O108", "side_Å": 13.26, "film's_density_g/cm³": 6.02}, "site": "cell 7, site 116, an O that was chosen at random, apart from its cell's others", "charges": [{"charge": "+1", "start": {"hydrogen_is": "a hydroxyl", "hydrogen": [{"nearest_O_Å": 0.975, "next_O_Å": 1.79, "between_those_O_Å": 2.68, "nearest_O's_metals": "Ga at 1.95 Å (5 O), In at 2.16 Å (5 O)", "Bader_charge_e": 0.6}]}, "search": "15 relaxations at neighbouring places, 32 NEBs and 33 saddles, after pooling with another search in this cell", "hops": [{"hop": "the proton moves to another O", "saddles_on_the_way": 4, "H_moves_Å": [3.02], "film's_change": {"furthest_move": "Ga by 0.94 Å", "move_over_0.5_Å": "1 Ga and 3 O", "bonds_broken": "1 In–O and 1 Ga–O", "bonds_made": "2 Ga–O"}, "saddle": {"its_unstable_mode_moves_most": "H", "hydrogen": [{"nearest_O_Å": 1.14, "next_O_Å": 1.35, "between_those_O_Å": 2.48, "nearest_O's_metals": "Ga at 1.87 Å (4 O), Ga at 1.88 Å (4 O)", "Bader_charge_e": 0.62}], "atoms_within_3.5_Å_of_the_moving_H_xyz": "H 0.00 0.00 0.00; O -0.40 0.40 -0.99; O 0.52 -0.64 1.07; Ga -1.37 -1.11 -1.56; Ga 2.34 -0.15 0.80; Ga -1.31 2.03 -1.09; O 2.24 1.40 -0.35; O -0.10 -2.38 -1.25; O -1.98 1.97 0.65; In 0.34 -2.75 0.79; O 2.48 -1.62 -0.46; O -2.97 -0.97 -0.72; Ga 2.35 0.90 -2.13; Ga 1.56 -2.16 -2.12; O 1.38 -0.46 -3.09; O -2.27 -0.98 2.41; Ga -0.85 2.77 1.89", "imaginary_wavenumber_cm⁻¹": 568}, "end": {"hydrogen_is": "a hydroxyl", "hydrogen": [{"nearest_O_Å": 0.977, "next_O_Å": 1.81, "between_those_O_Å": 2.7, "nearest_O's_metals": "Ga at 1.88 Å (4 O), Ga at 1.92 Å (4 O)", "Bader_charge_e": 0.61}]}, "end_over_the_start_eV": {"r²SCAN": 0.05, "HSE06": 0.07, "DD-PBE0": 0.08, "HISS": 0.1, "HSE06, relaxed": 0.06}, "barrier_eV": {"r²SCAN": 0.62, "HSE06": 0.82, "DD-PBE0": 0.88, "HISS": 1.13, "HSE06, relaxed": 0.81}, "barrier's_range_across_methods": {"eV": 0.51, "percent_of_their_mean": 60}, "zero-point_change_eV": -0.19, "other_saddles_that_slow_it": [{"over_r²SCAN's_highest_eV": {"r²SCAN": -0.02, "HSE06": -0.13, "DD-PBE0": -0.16, "HISS": -0.3}, "imaginary_wavenumber_cm⁻¹": 906, "zero-point_change_eV": -0.15, "prefactor_THz": {"100 °C": 6500.0, "250 °C": 2400.0, "400 °C": 1400.0}}], "rates": {"100 °C": {"prefactor_THz": 6000.0, "log10_of_the_rate_per_second": {"r²SCAN": 7.3, "HSE06": 4.6, "DD-PBE0": 3.9, "HISS": 0.5, "HSE06, relaxed": 4.8}, "range_in_decades": 6.8, "H's_rate_over_D's": 3.3}, "250 °C": {"prefactor_THz": 1500.0, "log10_of_the_rate_per_second": {"r²SCAN": 9.1, "HSE06": 7.2, "DD-PBE0": 6.7, "HISS": 4.3, "HSE06, relaxed": 7.3}, "range_in_decades": 4.8, "H's_rate_over_D's": 2.4}, "400 °C": {"prefactor_THz": 770.0, "log10_of_the_rate_per_second": {"r²SCAN": 10.1, "HSE06": 8.7, "DD-PBE0": 8.3, "HISS": 6.4, "HSE06, relaxed": 8.8}, "range_in_decades": 3.7, "H's_rate_over_D's": 2.0}}, "notes": ["Its rates, and H's over D's (in r²SCAN), count the other saddle given too, while the barrier and the prefactor beside them are those of r²SCAN's highest alone. A height over it is from single points at both saddles, as the search left them, with spin tested only at a narrow gap. Relaxed HSE06 takes HSE06's."]}, {"hop": "the proton moves to another O", "saddles_on_the_way": 1, "H_moves_Å": [1.95], "film's_change": {"furthest_move": "O by 1.05 Å", "move_over_0.5_Å": "3 O and 1 Ga", "bonds_broken": "1 Ga–O", "bonds_made": "1 In–O and 1 Ga–O"}, "saddle": {"its_unstable_mode_moves_most": "H", "hydrogen": [{"nearest_O_Å": 1.085, "next_O_Å": 1.38, "between_those_O_Å": 2.42, "nearest_O's_metals": "Ga at 1.87 Å (4 O), In at 2.12 Å (5 O)", "Bader_charge_e": 0.61}], "atoms_within_3.5_Å_of_the_moving_H_xyz": "H 0.00 0.00 0.00; O -1.05 0.27 -0.04; O 1.15 -0.61 0.44; Ga -1.19 -0.36 1.71; O 0.80 2.14 0.31; Ga 0.79 1.84 -1.48; In -1.88 -1.32 -1.17; O 0.42 0.35 -2.58; In 1.43 -2.18 -0.83; In 2.60 0.93 0.75; O -2.15 -1.82 1.08; O -0.06 -0.14 3.20; O -0.42 -2.78 -1.56; O 2.65 1.31 -1.39", "imaginary_wavenumber_cm⁻¹": 142}, "end": {"hydrogen_is": "a hydroxyl", "hydrogen": [{"nearest_O_Å": 1.005, "next_O_Å": 1.57, "between_those_O_Å": 2.57, "nearest_O's_metals": "In at 2.07 Å (5 O), In at 2.18 Å (6 O)", "Bader_charge_e": 0.61}]}, "end_over_the_start_eV": {"r²SCAN": 0.6, "HSE06": 0.55, "DD-PBE0": 0.53, "HISS": 0.47, "HSE06, relaxed": 0.52}, "barrier_eV": {"r²SCAN": 0.83, "HSE06": 0.78, "DD-PBE0": 0.77, "HISS": 0.74, "HSE06, relaxed": 0.76}, "barrier's_range_across_methods": {"eV": 0.08, "percent_of_their_mean": 11}, "zero-point_change_eV": -0.03, "rates": {"100 °C": {"prefactor_THz": 39.0, "log10_of_the_rate_per_second": {"r²SCAN": 2.4, "HSE06": 3.1, "DD-PBE0": 3.2, "HISS": 3.6, "HSE06, relaxed": 3.3}, "range_in_decades": 1.1, "H's_rate_over_D's": 1.9}, "250 °C": {"prefactor_THz": 27.0, "log10_of_the_rate_per_second": {"r²SCAN": 5.5, "HSE06": 5.9, "DD-PBE0": 6.0, "HISS": 6.3, "HSE06, relaxed": 6.1}, "range_in_decades": 0.8, "H's_rate_over_D's": 1.6}, "400 °C": {"prefactor_THz": 21.0, "log10_of_the_rate_per_second": {"r²SCAN": 7.1, "HSE06": 7.5, "DD-PBE0": 7.5, "HISS": 7.8, "HSE06, relaxed": 7.6}, "range_in_decades": 0.6, "H's_rate_over_D's": 1.5}}}, {"hop": "the proton moves to another O", "saddles_on_the_way": 3, "at_the_highest": "a rearrangement on the way", "H_moves_Å": [2.22], "film's_change": {"furthest_move": "In by 1.87 Å", "move_over_0.5_Å": "1 In, 1 Ga and 5 O", "bonds_broken": "5 In–O and 2 Ga–O", "bonds_made": "3 In–O and 2 Ga–O"}, "saddle": {"its_unstable_mode_moves_most": "In", "hydrogen": [{"nearest_O_Å": 0.987, "next_O_Å": 1.81, "between_those_O_Å": 2.73, "nearest_O's_metals": "Ga at 1.88 Å (4 O), In at 2.19 Å (6 O)", "Bader_charge_e": 0.6}], "moving_O's_metals": "Ga at 1.89 Å (4 O), In at 2.12 Å (5 O), In at 2.13 Å (6 O)", "atoms_within_3.5_Å_of_the_moving_O_xyz": "O 0.00 0.00 0.00; Ga 1.89 -0.09 0.01; In -0.70 1.38 -1.45; In -0.34 -2.09 -0.20; In 0.53 1.14 2.37; O 2.04 1.40 1.06; O 2.03 -1.80 0.79; O 1.19 -1.97 -1.93; O 1.33 1.45 -2.30; O -0.35 -2.27 2.01; O -2.57 0.34 -1.75; O -1.71 2.65 -0.11; O -2.60 -1.99 0.07; O -2.88 0.01 1.98", "imaginary_wavenumber_cm⁻¹": 49}, "end": {"hydrogen_is": "a hydroxyl", "hydrogen": [{"nearest_O_Å": 0.997, "next_O_Å": 1.67, "between_those_O_Å": 2.62, "nearest_O's_metals": "Ga at 1.87 Å (4 O), In at 2.12 Å (6 O)", "Bader_charge_e": 0.62}]}, "end_over_the_start_eV": {"r²SCAN": 0.66, "HSE06": 0.75, "DD-PBE0": 0.78, "HISS": 0.98, "HSE06, relaxed": 0.73}, "barrier_eV": {"r²SCAN": 1.02, "HSE06": 1.02, "DD-PBE0": 1.04, "HISS": 1.12, "HSE06, relaxed": 1.02}, "barrier's_range_across_methods": {"eV": 0.1, "percent_of_their_mean": 10}, "zero-point_change_eV": -0.02, "rates": {"100 °C": {"prefactor_THz": 130.0, "log10_of_the_rate_per_second": {"r²SCAN": 0.4, "HSE06": 0.3, "DD-PBE0": 0.1, "HISS": -1.0, "HSE06, relaxed": 0.4}, "range_in_decades": 1.4, "H's_rate_over_D's": 1.0}, "250 °C": {"prefactor_THz": 140.0, "log10_of_the_rate_per_second": {"r²SCAN": 4.3, "HSE06": 4.3, "DD-PBE0": 4.2, "HISS": 3.4, "HSE06, relaxed": 4.3}, "range_in_decades": 1.0, "H's_rate_over_D's": 1.0}, "400 °C": {"prefactor_THz": 140.0, "log10_of_the_rate_per_second": {"r²SCAN": 6.5, "HSE06": 6.5, "DD-PBE0": 6.4, "HISS": 5.8, "HSE06, relaxed": 6.5}, "range_in_decades": 0.8, "H's_rate_over_D's": 1.0}}}, {"hop": "the proton moves to another O", "saddles_on_the_way": 2, "H_moves_Å": [3.32], "film's_change": {"furthest_move": "O by 0.47 Å", "bonds_broken": "1 Ga–O", "bonds_made": "1 Ga–O"}, "saddle": {"its_unstable_mode_moves_most": "H", "hydrogen": [{"nearest_O_Å": 0.985, "next_O_Å": 1.73, "between_those_O_Å": 2.56, "nearest_O's_metals": "Ga at 1.92 Å (4 O), Ga at 1.95 Å (4 O)", "Bader_charge_e": 0.59}], "atoms_within_3.5_Å_of_the_moving_H_xyz": "H 0.00 0.00 0.00; O -0.59 0.27 0.74; O 0.64 0.64 -1.48; Ga 2.03 -0.17 -0.55; Ga -1.17 1.78 -0.35; O 1.29 -1.86 -1.06; O 2.18 0.20 1.32; Ga 0.00 0.23 2.57; O -2.22 0.89 -1.54; In -2.46 -1.21 -1.23; In 0.49 -0.85 -2.97; In 0.15 -3.15 0.18; O -0.28 3.32 -0.71; O -2.34 2.28 1.13", "imaginary_wavenumber_cm⁻¹": 94}, "end": {"hydrogen_is": "a hydroxyl", "hydrogen": [{"nearest_O_Å": 1.003, "next_O_Å": 1.65, "between_those_O_Å": 2.64, "nearest_O's_metals": "Ga at 1.90 Å (4 O), Ga at 1.93 Å (5 O)", "Bader_charge_e": 0.6}]}, "end_over_the_start_eV": {"r²SCAN": 0.87, "HSE06": 0.91, "DD-PBE0": 0.93, "HISS": 1.01, "HSE06, relaxed": 0.9}, "barrier_eV": {"r²SCAN": 1.22, "HSE06": 1.25, "DD-PBE0": 1.27, "HISS": 1.34, "HSE06, relaxed": 1.25}, "barrier's_range_across_methods": {"eV": 0.12, "percent_of_their_mean": 9}, "zero-point_change_eV": -0.02, "rates": {"100 °C": {"prefactor_THz": 14.0, "log10_of_the_rate_per_second": {"r²SCAN": -3.3, "HSE06": -3.8, "DD-PBE0": -3.9, "HISS": -4.9, "HSE06, relaxed": -3.7}, "range_in_decades": 1.6, "H's_rate_over_D's": 1.1}, "250 °C": {"prefactor_THz": 13.0, "log10_of_the_rate_per_second": {"r²SCAN": 1.4, "HSE06": 1.0, "DD-PBE0": 0.9, "HISS": 0.2, "HSE06, relaxed": 1.1}, "range_in_decades": 1.1, "H's_rate_over_D's": 1.1}, "400 °C": {"prefactor_THz": 13.0, "log10_of_the_rate_per_second": {"r²SCAN": 4.0, "HSE06": 3.7, "DD-PBE0": 3.6, "HISS": 3.1, "HSE06, relaxed": 3.7}, "range_in_decades": 0.9, "H's_rate_over_D's": 1.1}}}]}, {"charge": "−1", "start": {"hydrogen_is": "H on metal", "hydrogen": [{"nearest_O_Å": 2.466, "its_metals": "In at 1.81 Å (4 O), In at 2.23 Å (5 O)", "Bader_charge_e": -0.44}]}, "search": "22 relaxations at neighbouring places, 13 NEBs and 15 saddles", "ionising": "It can give electrons to the conduction band, as it becomes a hydroxyl. In r²SCAN the lowest such way found has its top 0.85 eV over the start. That is only an upper bound, and has no rate, since the band lies well over its true edge at this k-point. That way is lower than any hop that was found at this charge, so in r²SCAN it would probably ionise first.", "hops": [{"hop": "H moves among the metals", "saddles_on_the_way": 2, "H_moves_Å": [3.27], "film's_change": {"furthest_move": "O by 1.80 Å", "move_over_0.5_Å": "6 O", "bonds_broken": "2 In–O and 1 Ga–O", "bonds_made": "4 In–O"}, "saddle": {"its_unstable_mode_moves_most": "H", "hydrogen": [{"nearest_O_Å": 2.29, "its_metals": "In at 1.83 Å (4 O), In at 2.15 Å (5 O)", "Bader_charge_e": -0.41}], "atoms_within_3.5_Å_of_the_moving_H_xyz": "H 0.00 0.00 0.00; In 0.27 0.44 1.76; In 0.75 1.29 -1.55; O 1.69 -0.62 -1.41; O -0.16 2.28 0.69; O -1.27 1.39 -1.78; O -1.11 -1.27 1.97; O 2.19 -0.41 1.68; In -2.13 2.13 0.04; O -3.10 0.25 0.30; Ga -2.67 -1.37 1.05; Ga 0.04 -2.68 1.81; In 3.36 -0.54 -0.18; In 1.35 -2.68 -1.64; O 1.13 -3.21 0.49", "imaginary_wavenumber_cm⁻¹": 83}, "end": {"hydrogen_is": "H on metal", "hydrogen": [{"nearest_O_Å": 2.378, "its_metals": "In at 1.80 Å (4 O), Ga at 1.81 Å (4 O)", "Bader_charge_e": -0.42}]}, "end_over_the_start_eV": {"r²SCAN": 0.58, "HSE06": 0.7, "DD-PBE0": 0.72, "HISS": 0.79, "HSE06, relaxed": 0.72}, "barrier_eV": {"r²SCAN": 1.03, "HSE06": 1.06, "DD-PBE0": 1.06, "HISS": 1.04, "HSE06, relaxed": 1.09}, "barrier's_range_across_methods": {"eV": 0.06, "percent_of_their_mean": 5}, "zero-point_change_eV": 0.01, "rates": {"100 °C": {"prefactor_THz": 0.29, "log10_of_the_rate_per_second": {"r²SCAN": -2.4, "HSE06": -2.9, "DD-PBE0": -2.8, "HISS": -2.6, "HSE06, relaxed": -3.2}, "range_in_decades": 0.8, "H's_rate_over_D's": 1.1}, "250 °C": {"prefactor_THz": 0.32, "log10_of_the_rate_per_second": {"r²SCAN": 1.6, "HSE06": 1.3, "DD-PBE0": 1.3, "HISS": 1.5, "HSE06, relaxed": 1.0}, "range_in_decades": 0.5, "H's_rate_over_D's": 1.0}, "400 °C": {"prefactor_THz": 0.33, "log10_of_the_rate_per_second": {"r²SCAN": 3.8, "HSE06": 3.6, "DD-PBE0": 3.6, "HISS": 3.7, "HSE06, relaxed": 3.4}, "range_in_decades": 0.4, "H's_rate_over_D's": 1.0}}}, {"hop": "H moves among the metals", "saddles_on_the_way": 1, "H_moves_Å": [4.23], "film's_change": {"furthest_move": "Ga by 0.75 Å", "move_over_0.5_Å": "1 Ga", "bonds_broken": "1 In–O and 1 Ga–O"}, "saddle": {"its_unstable_mode_moves_most": "H", "hydrogen": [{"nearest_O_Å": 2.142, "its_metals": "In at 1.73 Å (4 O)", "Bader_charge_e": -0.32}], "atoms_within_3.5_Å_of_the_moving_H_xyz": "H 0.00 0.00 0.00; In -1.59 -0.37 -0.56; O 1.94 0.88 0.17; O -0.60 2.39 0.23; O -0.16 -2.31 -0.90; Ga 1.41 -2.14 0.35; Ga 1.12 2.36 -0.44; In -1.39 1.49 2.05; O -2.76 0.39 0.97; O 0.45 -2.14 2.04; O 2.48 -1.47 -1.18; O -2.14 1.28 -1.87; In 1.03 -1.40 -2.64", "imaginary_wavenumber_cm⁻¹": 224}, "end": {"hydrogen_is": "H on metal", "hydrogen": [{"nearest_O_Å": 2.347, "its_metals": "Ga at 1.69 Å (4 O), In at 1.91 Å (5 O)", "Bader_charge_e": -0.5}]}, "end_over_the_start_eV": {"r²SCAN": 0.18, "HSE06": 0.14, "DD-PBE0": 0.12, "HISS": -0.05, "HSE06, relaxed": 0.17}, "barrier_eV": {"r²SCAN": 1.15, "HSE06": 1.3, "DD-PBE0": 1.33, "HISS": 1.52, "HSE06, relaxed": 1.27}, "barrier's_range_across_methods": {"eV": 0.36, "percent_of_their_mean": 28}, "zero-point_change_eV": -0.08, "rates": {"100 °C": {"prefactor_THz": 91.0, "log10_of_the_rate_per_second": {"r²SCAN": -1.6, "HSE06": -3.6, "DD-PBE0": -4.0, "HISS": -6.5, "HSE06, relaxed": -3.1}, "range_in_decades": 4.9, "H's_rate_over_D's": 1.3}, "250 °C": {"prefactor_THz": 68.0, "log10_of_the_rate_per_second": {"r²SCAN": 2.7, "HSE06": 1.3, "DD-PBE0": 1.0, "HISS": -0.8, "HSE06, relaxed": 1.6}, "range_in_decades": 3.5, "H's_rate_over_D's": 1.2}, "400 °C": {"prefactor_THz": 60.0, "log10_of_the_rate_per_second": {"r²SCAN": 5.1, "HSE06": 4.1, "DD-PBE0": 3.8, "HISS": 2.4, "HSE06, relaxed": 4.3}, "range_in_decades": 2.7, "H's_rate_over_D's": 1.2}}}]}], "note_on_the_runs": "A run of rough relaxations has up to four, with the time of all and the steps of the longest.", "run_times": ["rough r²SCAN relaxations of a search, in our DFT code, 10 runs (181 atoms): 143 to 616 s each on 8 vCPUs (AMD EPYC).", "rough r²SCAN bands, with their saddles and descents, in our DFT code, 45 runs (181 atoms): 138 to 2,236 s each on 8 vCPUs (AMD EPYC, AMD EPYC 9755, Intel Xeon).", "a rough r²SCAN saddle and its descents, in our DFT code, 2 runs (181 atoms): 718 to 900 s each on 4 vCPUs (AMD EPYC 9755).", "r²SCAN saddle search and single point, in our DFT code, 7 runs (181 atoms): 339 to 511 s each on 8 vCPUs (AMD EPYC, AMD EPYC 9755).", "single points in HSE06, DD-PBE0, HISS, with the search for lower states, in our DFT code, 2 runs (181 atoms): 40 to 42 s each on one H100.", "HSE06 saddle search and single point, in our DFT code (181 atoms): 30 s on one H100.", "r²SCAN relaxation and single point, in our DFT code, 6 runs (181 atoms): 283 to 395 s each on 8 vCPUs (AMD EPYC, AMD EPYC 9755, Intel Xeon).", "HSE06 relaxation and single point, in our DFT code (181 atoms): 22 s on one H100.", "the whole cell's rough r²SCAN force constants, by finite differences, in our DFT code, 7 runs (181 atoms): 187 to 234 s each on one H200.", "the whole cell's rough r²SCAN force constants, by finite differences, in our DFT code, 3 runs (181 atoms): 195 to 198 s each on one H100.", "single points in HSE06, DD-PBE0, HISS, with the search for lower states, in our DFT code, 10 runs (181 atoms): 40 to 58 s each on one H200.", "HSE06 saddle search and single point, in our DFT code, 5 runs (181 atoms): 29 to 60 s each on one H200.", "HSE06 relaxation and single point, in our DFT code, 5 runs (181 atoms): 22 to 33 s each on one H200.", "single points in r²SCAN, HSE06, DD-PBE0, HISS, with the search for lower states, in our DFT code, 3 runs (181 atoms): 41 to 42 s each on one H100."]}